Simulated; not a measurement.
{"formula": "MgInCrO4", "space_group": "P4_122", "property": "phonon spectrum", "method": {"name": "harmonic phonons by finite displacements in r²SCAN+U", "program": "The DFT code for the forces and phonopy 4.13 for the interpolation, with our own scripts for the force constants and sums", "known_error": "In our tests of r²SCAN on magnetic insulators, mostly with a U, the highest optical frequency at Γ, without any longitudinal shift, was typically 1% from the measured one and at worst 35% (17 crystals), and the entropy, which lacks the spins' part, up to 22% too low (4)."}, "notes": ["The force constants are from frozen waves at 6 distinct wavevectors, on a superlattice that is at least 12 Å across.", "The LO–TO splitting is from Born charges and ε∞ found by perturbation theory with PBEsol+U, on the crystal as relaxed in PBEsol+U, with a U of 2.8 eV on Cr, so the longitudinal modes and the highest frequency are less sure than the rest.", "The optical frequencies at Γ are without the shift of the longitudinal modes.", "The sums over the modes are given whether or not the crystal survives to each temperature, and leave out anharmonicity, thermal expansion and the spins' part.", "An instability between the calculated wavevectors could be missed, as could a weak one to a uniform strain.", "The Debye temperature is that of a Debye spectrum with the same mean frequency, and can lie far from the usual one, which rests on the sound waves.", "The dispersion's lines are in the reciprocal axes of the conventional cell, and run from Γ up to the wave that doubles the primitive cell. A point with * is interpolated, which is least sure for the lowest branches, and can make a real mode imaginary. At ζ = 0 the longitudinal modes have their shift for that direction.", "The remaining notes are on the crystal's structure and ground state.", "In our tests on oxides, the gap in r²SCAN with a U missed measured ones by 0.5 eV on average, and was about as often too wide as too narrow.", "r²SCAN+U can choose the wrong magnetic order, or give one to a crystal that really has none."], "values": {"has_imaginary_modes": false, "highest_frequency_cm-1": 665, "optical_frequencies_at_gamma_cm-1": [102, 106, 115, 115, 115, 127, 172, 172, 178, 187, 193, 210, 210, 231, 234, 234, 236, 252, 272, 285, 286, 286, 287, 291, 291, 315, 315, 348, 351, 352, 356, 356, 359, 362, 375, 376, 378, 378, 389, 389, 400, 411, 417, 423, 423, 430, 437, 437, 445, 445, 445, 446, 449, 453, 453, 460, 487, 487, 493, 498, 498, 511, 530, 530, 532, 541, 546, 547, 550, 550, 552, 564, 564, 568, 573, 590, 605, 605, 625, 625, 636], "highest_longitudinal_frequency_at_gamma_cm-1": 663, "frequencies_at_zone_boundary_cm-1": {"Z": [72, 72, 74, 74, 110, 110, 111, 111, 142, 142, 158, 158, 205, 205, 206, 206, 221, 221, 238, 238, 259, 259, 275, 275, 278, 278, 309, 309, 336, 336, 346, 346, 347, 347, 364, 364, 369, 369, 380, 380, 381, 381, 401, 401, 412, 412, 422, 422, 432, 432, 441, 441, 442, 442, 450, 450, 473, 473, 478, 478, 496, 496, 504, 504, 513, 513, 526, 526, 544, 544, 553, 553, 558, 558, 564, 564, 580, 580, 595, 595, 632, 632, 663, 663], "X": [86, 87, 96, 98, 107, 116, 129, 136, 143, 147, 169, 181, 194, 198, 206, 209, 220, 224, 227, 233, 242, 267, 270, 285, 298, 307, 314, 314, 326, 326, 343, 344, 349, 351, 351, 364, 365, 370, 372, 382, 385, 396, 398, 405, 406, 410, 415, 424, 426, 429, 436, 439, 443, 446, 446, 459, 467, 472, 477, 480, 499, 503, 507, 508, 509, 525, 528, 529, 530, 535, 546, 552, 553, 562, 562, 564, 584, 595, 598, 612, 628, 630, 646, 662], "R": [86, 86, 90, 90, 103, 103, 127, 127, 146, 146, 178, 178, 206, 206, 209, 209, 216, 216, 229, 229, 260, 260, 271, 271, 305, 305, 312, 312, 322, 322, 346, 346, 357, 357, 360, 360, 366, 366, 382, 382, 395, 395, 398, 398, 404, 404, 411, 411, 428, 428, 433, 433, 442, 442, 453, 453, 479, 479, 487, 487, 497, 497, 500, 500, 511, 511, 531, 531, 535, 535, 549, 549, 553, 553, 560, 560, 592, 592, 594, 594, 646, 646, 655, 655], "M": [95, 102, 102, 102, 124, 124, 139, 143, 159, 163, 180, 180, 208, 209, 212, 212, 233, 233, 236, 250, 262, 270, 270, 281, 283, 290, 295, 295, 304, 321, 321, 340, 347, 353, 353, 360, 374, 378, 378, 385, 395, 397, 397, 399, 406, 416, 426, 426, 436, 436, 443, 443, 445, 445, 445, 454, 454, 459, 461, 464, 504, 520, 524, 524, 529, 529, 529, 530, 540, 544, 544, 548, 549, 549, 565, 571, 592, 603, 607, 607, 608, 627, 627, 636], "A": [106, 106, 112, 112, 125, 125, 139, 139, 160, 160, 166, 166, 198, 198, 210, 210, 231, 231, 239, 239, 273, 273, 285, 285, 294, 294, 308, 308, 319, 319, 321, 321, 336, 336, 361, 361, 371, 371, 377, 377, 398, 398, 399, 399, 414, 414, 416, 416, 439, 439, 439, 439, 446, 446, 452, 452, 465, 465, 466, 466, 506, 506, 518, 518, 528, 528, 531, 531, 541, 541, 546, 546, 547, 547, 556, 556, 600, 600, 612, 612, 622, 622, 637, 637]}, "dispersion_cm-1": {"(ζ, 0, 0)": {"ζ = 0": [0, 0, 0, 102, 106, 115, 115, 115, 127, 172, 173, 178, 187, 193, 210, 211, 231, 234, 235, 236, 252, 272, 285, 286, 287, 287, 291, 292, 315, 323, 348, 351, 352, 356, 357, 359, 362, 375, 376, 377, 378, 389, 400, 402, 411, 417, 423, 426, 430, 437, 438, 445, 445, 446, 449, 453, 453, 460, 487, 487, 493, 494, 498, 503, 511, 530, 532, 541, 543, 546, 547, 550, 552, 563, 565, 568, 573, 590, 594, 605, 625, 625, 636, 660], "ζ = 1/4*": [45, 54, 92, 104, 107, 110, 120, 131, 132, 153, 173, 175, 186, 196, 205, 220, 224, 225, 233, 237, 251, 262, 277, 283, 293, 298, 306, 307, 310, 329, 346, 348, 350, 357, 360, 364, 368, 370, 371, 376, 382, 389, 396, 399, 411, 414, 421, 423, 429, 436, 437, 440, 445, 447, 448, 453, 460, 467, 482, 483, 495, 499, 499, 508, 510, 524, 532, 536, 541, 541, 545, 549, 550, 562, 563, 570, 576, 591, 602, 615, 619, 628, 640, 662], "ζ = 1/2": [86, 87, 96, 98, 107, 116, 129, 136, 143, 147, 169, 181, 194, 198, 206, 209, 220, 224, 227, 233, 242, 267, 270, 285, 298, 307, 314, 314, 326, 326, 343, 344, 349, 351, 351, 364, 365, 370, 372, 382, 385, 396, 398, 405, 406, 410, 415, 424, 426, 429, 436, 439, 443, 446, 446, 459, 467, 472, 477, 480, 499, 503, 507, 508, 509, 525, 528, 529, 530, 535, 546, 552, 553, 562, 562, 564, 584, 595, 598, 612, 628, 630, 646, 662]}, "(ζ, ζ, 0)": {"ζ = 0": [0, 0, 0, 102, 106, 115, 115, 115, 127, 172, 173, 178, 187, 193, 210, 211, 231, 234, 235, 236, 252, 272, 285, 286, 287, 287, 291, 292, 315, 323, 348, 351, 352, 356, 357, 359, 362, 375, 376, 377, 378, 389, 400, 402, 411, 417, 423, 426, 430, 437, 438, 445, 445, 446, 449, 453, 453, 460, 487, 487, 493, 494, 498, 503, 511, 530, 532, 541, 543, 546, 547, 550, 552, 563, 565, 568, 573, 590, 594, 605, 625, 625, 636, 660], "ζ = 1/4*": [72, 75, 104, 113, 113, 120, 123, 135, 137, 153, 167, 175, 190, 194, 214, 219, 221, 221, 239, 244, 259, 261, 272, 274, 279, 300, 309, 311, 318, 326, 342, 342, 355, 355, 360, 363, 365, 373, 375, 377, 384, 389, 397, 399, 404, 416, 416, 427, 431, 437, 438, 441, 444, 449, 449, 460, 460, 464, 473, 476, 497, 505, 508, 510, 513, 528, 530, 533, 539, 540, 546, 547, 550, 557, 569, 573, 579, 592, 605, 615, 621, 625, 638, 652], "ζ = 1/2": [95, 102, 102, 102, 124, 124, 139, 143, 159, 163, 180, 180, 208, 209, 212, 212, 233, 233, 236, 250, 262, 270, 270, 281, 283, 290, 295, 295, 304, 321, 321, 340, 347, 353, 353, 360, 374, 378, 378, 385, 395, 397, 397, 399, 406, 416, 426, 426, 436, 436, 443, 443, 445, 445, 445, 454, 454, 459, 461, 464, 504, 520, 524, 524, 529, 529, 529, 530, 540, 544, 544, 548, 549, 549, 565, 571, 592, 603, 607, 607, 608, 627, 627, 636]}, "(0, 0, ζ)": {"ζ = 0": [0, 0, 0, 102, 106, 115, 115, 116, 127, 172, 172, 178, 187, 194, 210, 210, 234, 234, 236, 238, 252, 272, 285, 286, 286, 287, 291, 291, 315, 315, 348, 351, 352, 356, 356, 361, 362, 375, 376, 377, 377, 389, 389, 411, 417, 419, 423, 423, 430, 437, 437, 445, 445, 446, 449, 453, 453, 454, 487, 487, 493, 498, 498, 502, 528, 530, 530, 532, 541, 546, 547, 550, 550, 552, 565, 565, 573, 590, 605, 605, 625, 625, 636, 663], "ζ = 1/4*": [38, 39, 62, 94, 102, 108, 111, 118, 130, 164, 165, 169, 198, 199, 207, 214, 220, 228, 234, 247, 248, 271, 272, 273, 286, 287, 302, 302, 318, 331, 346, 349, 351, 352, 362, 362, 363, 374, 377, 378, 378, 385, 397, 406, 415, 418, 419, 423, 430, 434, 440, 440, 445, 447, 447, 453, 457, 466, 484, 485, 495, 496, 500, 504, 519, 525, 525, 530, 542, 546, 550, 551, 554, 557, 562, 566, 575, 587, 591, 607, 623, 635, 648, 664], "ζ = 1/2": [72, 72, 74, 74, 110, 110, 111, 111, 142, 142, 158, 158, 205, 205, 206, 206, 221, 221, 238, 238, 259, 259, 275, 275, 278, 278, 309, 309, 336, 336, 346, 346, 347, 347, 364, 364, 369, 369, 380, 380, 381, 381, 401, 401, 412, 412, 422, 422, 432, 432, 441, 441, 442, 442, 450, 450, 473, 473, 478, 478, 496, 496, 504, 504, 513, 513, 526, 526, 544, 544, 553, 553, 558, 558, 564, 564, 580, 580, 595, 595, 632, 632, 663, 663]}}, "density_of_states": {"bin_width_cm-1": 40, "percent_of_modes": [0, 1, 6, 5, 4, 8, 5, 6, 8, 10, 10, 9, 7, 11, 5, 4, 2]}, "mean_frequency_cm-1": 379, "mean_frequency_by_element_cm-1": {"Mg": 329, "In": 181, "Cr": 317, "O": 457}, "debye_temperature_of_the_mean_frequency_K": 728, "widest_gap_cm-1": 0, "zero_point_energy_meV_per_atom": 70.5, "vibrational_free_energy_meV_per_atom": {"50 K": 70, "100 K": 70, "200 K": 63, "298 K": 50, "600 K": -27, "1000 K": -183}, "vibrational_entropy_J_per_K_mol_atoms": {"50 K": 0.7, "100 K": 3.0, "200 K": 9.8, "298 K": 16.3, "600 K": 31.2, "1000 K": 43.3}, "isochoric_heat_capacity_J_per_K_mol_atoms": {"50 K": 1.7, "100 K": 5.8, "200 K": 14.1, "298 K": 18.6, "600 K": 23.1, "1000 K": 24.2}, "isochoric_specific_heat_at_298_K_J_per_g_K": 0.512, "mean_on_site_force_constant_N_per_m": {"Mg": 173, "In": 300, "Cr": 363, "O": 210}, "rms_displacement_along_one_axis_at_298_K_Å": {"Mg": 0.071, "In": 0.065, "Cr": 0.058, "O": 0.07}, "rms_displacement_along_one_axis_at_0_K_Å": {"Mg": 0.049, "In": 0.033, "Cr": 0.036, "O": 0.052}, "rms_displacement_by_axis_at_298_K_Å": {"Mg": {"c": 0.072, "perpendicular to c": 0.071}, "In": {"c": 0.066, "perpendicular to c": 0.064}, "Cr": {"c": 0.058, "perpendicular to c": 0.058}, "O": {"c": 0.071, "perpendicular to c": 0.07}}}, "structure": {"cell": {"a": 6.13, "c": 8.595}, "sites": [["Mg", "4c", 0.2509, 0.2509, 0.375], ["In", "4a", 0, 0.2631, 0], ["Cr", "4b", 0.5, 0.2641, 0], ["O", "8d", 0.0283, 0.2661, 0.7481], ["O", "8d", 0.267, 0.4918, 0.9836]], "relaxed_in": "r²SCAN+U (U = 1 eV on Cr)", "starting_structure": "a calculated one from the Open Quantum Materials Database"}, "ground_state": {"method": "r²SCAN+U", "program": "dft", "energy_above_hull_meV_per_atom": 42, "magnetic_order": "antiferromagnetic"}, "notes_on_the_results": {"notes": ["The zone's boundary is listed only where a wave doubles the cell. The softest mode there has 57% of its kinetic energy on In, 21% on O and 15% on Cr, and moves the atoms mostly perpendicular to c. In moves furthest.", "The spectrum has no gap wider than 6 cm⁻¹.", "The forces are those of its calculated antiferromagnetic order at 0 K."]}, "run_times": {"this_property": ["r²SCAN+U single point, 101 runs (spin-polarised): from 35 s (56 atoms, 32 k-points) to 6.7 min (112 atoms, 16 k-points) on 16 vCPUs, summing to 5.2 h.", "PBEsol+U single point, 2 runs (56 atoms, spin-polarised): 19 s (3×3×3 k-mesh) and 40 s (54 k-points) on 16 vCPUs (Intel Xeon).", "PBEsol+U relaxation (56 atoms, 3×3×3 k-mesh, spin-polarised, 5 steps): 39 s on 16 vCPUs (Intel Xeon).", "PBEsol+U single point with band energies, 2 runs (56 atoms, 54 k-points, spin-polarised): 17 s (bands at 5 k-points) and 3.5 min (bands at 52 k-points) on 16 vCPUs.", "PBEsol+U DFPT permittivity and Born charges with their ground state (56 atoms, 36 k-points, further k-points of its own for the field's response, spin-polarised): 62 s on 16 vCPUs (AMD EPYC).", "phonopy, phonon spectrum and thermal properties from given force constants (28 atoms): 5 s on 4 vCPUs (AMD EPYC).", "phonopy, phonon density of states from given force constants (28 atoms): 2 s on 4 vCPUs (AMD EPYC).", "phonopy, phonon dispersion from given force constants (28 atoms): 2 s on 4 vCPUs (AMD EPYC).", "Together these used 85 vCPU-hours."]}}